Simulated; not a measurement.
{"formula": "K3La3PaS8", "space_group": "R-3m", "property": "refractive index and optical absorption", "method": {"name": "r²SCAN+rVV10 by independent particles, moved to HSE06's gap, without excitons, local fields, phonons or spin–orbit coupling", "program": "dft", "known_error": "We have no test on magnets, and in our tests on 54 other crystals with direct gaps over 1.2 eV, it missed the refractive index measured below the gap by 3% on average."}, "notes": ["Spin–orbit coupling, which is left out, splits a partly filled f shell, and may change the gap and this spectrum markedly.", "The onsets share the error of HSE06's gap. We have no test on such magnets, and in our tests on four magnetic dioxides of actinides HSE06 missed the measured gap by 0.3 eV on average.", "The remaining notes are on the crystal's structure and ground state.", "Few compounds of Pa have been made, so a missing competing phase is likelier than usual.", "A partly filled 5f shell has several states in r²SCAN, and a calculation can end in one that is up to 0.1 eV per atom above the lowest, with another gap and another ranking of the magnetic orders.", "r²SCAN puts the filled 5f levels of protactinium too high and the empty ones too low, so the real gap may be much wider than r²SCAN's.", "With spin–orbit coupling a gap in r²SCAN+rVV10 is usually too narrow, so it needn't be nearer the real one than the gap without.", "r²SCAN+rVV10 can choose the wrong magnetic order, or give one to a crystal that really has none."], "caution": "The crystal's structure or ground state is in some doubt; see the notes after the results.", "values": {"refractive_index_at_long_wavelengths": 2.08, "electronic_permittivity": 4.33, "refractive_index_at_589_nm": 2.14, "refractive_index_at_589_nm_by_polarisation": {"across c": 2.21, "along c": 2.0}, "birefringence_at_long_wavelengths": 0.155, "birefringence_at_589_nm": 0.213, "abbe_number": null, "onset_of_direct_absorption_at_1_per_μm_eV": 2.0, "onset_above_band_gap_eV": 0.2, "onset_of_direct_absorption_at_10_per_μm_eV": 4.61, "direct_absorption_at_589_nm_per_μm": 1.2, "efficiency_of_an_ideal_solar_cell_0.5_μm_thick_by_direct_absorption_percent": 16.3}, "structure": {"cell": {"a": 8.465, "c": 21.909}, "sites": [["K", "9d", 0.5, 0, 0.5], ["La", "9e", 0.5, 0, 0], ["Pa", "3a", 0, 0, 0], ["S", "6c", 0, 0, 0.263], ["S", "18h", 0.1584, 0.8416, 0.0673]], "relaxed_in": "r²SCAN+rVV10", "starting_structure": "a calculated one from the Alexandria database"}, "ground_state": {"method": "r²SCAN+rVV10", "program": "dft", "energy_above_hull_meV_per_atom": 36, "magnetic_order": "ferromagnetic", "kind_of_order_is_decided_in_this_method": false}, "notes_on_the_results": {"notes": ["Every transition is moved up by 1.24 eV, which makes the least direct gap 1.80 eV, as in HSE06. That is also its band gap.", "The transition across r²SCAN+rVV10's least direct gap, at Γ, is weak: its Kane energy 2|p|²/m is 0.01 eV, as a mean over polarisations (0.00 across c and 0.04 along c). The first transition at that point whose mean Kane energy is 1 eV or more lies 2.66 eV higher.", "The polarisations' onsets lie close together: their spread, from where one reaches 1 per μm to where all do, is 0.07 eV.", "Up to 9 eV, the mean ε₂, smoothed by 0.1 eV, has peaks of 0.32 at 2.5 eV, 5.7 at 5.2 eV and 6.5 at 8.1 eV.", "Light of 589 nm lies above the direct gap, so the index there is the real part of a complex one, which we haven't tested and which can change fast with the wavelength. The mean index doesn't rise from 656 nm to 486, where it is 2.18 and 2.15, so it has no Abbe number.", "Sunlight (AM1.5G) offers 19.7 mA/cm² above the band gap of 1.80 eV, of which a film 500 nm thick on a mirror, with no reflection at its front, absorbs 11.9. With only the radiative loss of a perfect absorber with that gap, a film's efficiency would be 16.3%. That is as uncertain as the absorption near the edge.", "The shift exceeds the gap that it corrects, so the strength of the absorption near the edge is uncertain. Where that absorption is strong, the index is uncertain too, even at long wavelengths. In a magnet one shift for all transitions is crude, and those within an ion's own shell, which colour many such crystals, are missing. With Pa, spin–orbit coupling could lower the edge by anything from almost nothing to about 1.2 eV, and no value from this spectrum is corrected for that. If p, d or f levels of Pa form a band edge, spin–orbit coupling mixes them, which can brighten a weak or forbidden transition, though not one that parity forbids. r²SCAN+rVV10 misplaces the f levels of La and Pa, so the transitions from or to them are unreliable.", "The remaining notes are on the crystal's structure and ground state.", "The ground state's moments on protactinium are the spins alone, without the orbital moments that spin–orbit coupling brings. The real moments on protactinium, and their order, may be quite different, or they may vanish.", "The magnetic order is undecided, since the lowest states are too close to rank with confidence. The spins lie 8.5 Å or more apart and hardly couple, so they would be paramagnetic at all but the lowest temperatures.", "The gap depends on the order: in r²SCAN+rVV10 and on the same k-points, another state, with opposed spins and no net moment, has a gap that is 0.06 eV wider."]}, "run_times": {"this_property": ["HSE06 single point with band energies, 2 runs (15 atoms, 16 k-points, bands at 2 k-points, spin-polarised): 2.4 to 2.9 min each on 16 vCPUs (Intel Xeon).", "PBEsol+U single point, 6 runs (15 atoms, 9 k-points, spin-polarised): 9 s to 3.2 min each on 4 vCPUs (Intel Xeon), summing to 10 min.", "PBEsol+U search for the lowest filling of the orbitals (15 atoms, 9 k-points, spin-polarised, light settings): 5.6 min on 4 vCPUs (Intel Xeon).", "r²SCAN+rVV10 single point with independent-particle optics, 2 runs (15 atoms, 128 k-points, spin-polarised): 43 s (1 k-point for the optics, 72 empty bands) and 9.6 min (128 empty bands, k·p interpolation between the k-points) on 16 vCPUs (Intel Xeon).", "Together these used 5.2 vCPU-hours."]}}